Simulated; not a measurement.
{"formula": "Pb2TmSbO6", "space_group": "R-3", "property": "Mössbauer parameters", "of": {"nucleus": "121Sb"}, "method": {"name": "r²SCAN", "program": "our DFT code", "known_error": "In our tests its isomer shifts missed 16 measured ones by 0.5 mm/s on average, and its quadrupole couplings missed 83 measured ones of various elements, three of them Sb's, by 10% in the median."}, "notes": ["The parameters are for atoms at rest. Velocities are for the γ ray of 37.13 keV. The coupling is eQVzz, for the ground level's tabulated quadrupole moment Q of −543 mb (Stone, IAEA, INDC(NDS)-0833, 2021).", "The isomer shift is against InSb, from the density at the nucleus by a straight line that is fitted to the measured shifts of 16 sites. In our tests that line put InSb itself at +0.47 mm/s, and not at zero. How well it ranks similar crystals hasn't been tested. Any hyperfine field from the 4f moments of Tm is left out.", "Spin–orbit coupling is left out, which can move the gradients at and beside Pb and Sb. In our tests it moved some heavy elements' by next to nothing, and Bi's in Bi₂Se₃ by over half.", "The remaining notes are on the crystal's structure and ground state.", "Tm is calculated as trivalent, with its 4f electrons held in the core, so their moment and levels are left out. Its PAW file is pslibrary's, regenerated with an added f projector that was set by agreement with VASP.", "Tm's empty 4f level may really lie below the conduction band, and narrow the gap.", "The gap in r²SCAN is usually too narrow, unless a real 4f level lies inside it.", "With spin–orbit coupling a gap in r²SCAN is usually too narrow, so it needn't be nearer the real one than the gap without.", "The ground state's values with spin–orbit coupling are our DFT code's without it, plus the changes that VASP finds in r²SCAN, since our DFT code can't add it with our PAW files that hold 4f electrons in the core."], "caution": "The crystal's structure or ground state is in some doubt; see the notes after the results.", "structure": {"cell": {"a": 5.887, "c": 14.068}, "sites": [["Pb", "6c", 0, 0, 0.2615], ["Tm", "3a", 0, 0, 0], ["Sb", "3b", 0, 0, 0.5], ["O", "18f", 0.0266, 0.4532, 0.2504]], "relaxed_in": "r²SCAN", "starting_structure": "a calculated one from the Materials Project"}, "values": {"sites": {"Sb": {"isomer_shift_mm_per_s": 8.42, "quadrupole_coupling_mm_per_s": 0.59, "Vzz_1e21_V_per_m2": -1.35, "asymmetry": 0, "Vzz_axis": "along c"}}}, "ground_state": {"method": "r²SCAN", "program": "our DFT code", "energy_above_hull_meV_per_atom": 24, "magnetic_order_without_4f_moments": "none"}, "notes_on_the_results": {"notes": ["By Löwdin's projections, Sb's valence shell holds 0.98 s and 1.80 p electrons, of which the p orbital along the axis of Vzz holds 0.60 electrons, and the two across it 0.60 each on average. These counts move charge from anions to cations, so they compare only between sites with like neighbours, and to about 0.03 electron. In our tests an imbalance of under 0.2 electron followed the gradient poorly. In a few test crystals an s electron was worth about −19 mm/s of shift, and a p electron +1.", "The remaining notes are on the crystal's structure and ground state.", "Another structure of this formula, one from the Materials Project in space group C2/c, lies 7 meV per atom below the crystal.", "The ground state's band edges weren't searched for again with spin–orbit coupling, so its gap with that may be too wide."]}, "run_times": {"this_property": ["Our DFT code, r²SCAN single point with electric field gradients (10 atoms, 7×7×7 k-mesh): 14 s on 4 vCPUs (AMD EPYC).", "Our DFT code, r²SCAN single point (10 atoms, 7×7×7 k-mesh): 21 s on 4 vCPUs (AMD EPYC).", "Together these used 2.3 vCPU-minutes."]}}